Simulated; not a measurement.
{"formula": "RbTlMoBr6", "space_group": "P-31c", "property": "refractive index and optical absorption", "method": {"name": "r²SCAN+U+rVV10 by independent particles, moved to HSE06's gap, without excitons, local fields, phonons or spin–orbit coupling", "program": "dft", "known_error": "We have no test on magnets, and in our tests on 54 other crystals with direct gaps over 1.2 eV, it missed the refractive index measured below the gap by 3% on average."}, "notes": ["In a magnet one shift for all transitions is crude, and those within an ion's own shell, which colour many such crystals, are missing. With Tl, spin–orbit coupling could lower the edge by anything from almost nothing to about 1.2 eV, and no value from this spectrum is corrected for that. If p, d or f levels of Tl form a band edge, spin–orbit coupling mixes them, which can brighten a weak or forbidden transition, though not one that parity forbids, and can shrink the spread between polarisations.", "Spin–orbit coupling, which is left out, may change the gap and this spectrum.", "The onsets share the error of HSE06's gap. In our one test on a magnet of a 4d or 5d metal HSE06's gap was about 2 eV wider than the measured one, and in 44 magnetic insulators of 3d metals it missed by 0.7 eV on average.", "Coordinates of k are in the reciprocal axes of the conventional cell.", "The remaining notes are on the crystal's structure and ground state.", "r²SCAN+U+rVV10 can choose the wrong magnetic order, or give one to a crystal that really has none."], "caution": "Some of these results are doubtful; see the notes after them.", "structure": {"cell": {"a": 7.348, "c": 13.974}, "sites": [["Rb", "2b", 0, 0, 0], ["Tl", "2c", "1/3", "2/3", 0.25], ["Mo", "2d", "2/3", "1/3", 0.25], ["Br", "12i", 0.039, 0.3863, 0.6405]], "relaxed_in": "r²SCAN+U+rVV10 (U = 2.7 eV on Mo)", "starting_structure": "a calculated one from the Alexandria database"}, "values": {"refractive_index_at_long_wavelengths": 2.14, "electronic_permittivity": 4.56, "refractive_index_at_589_nm": 2.17, "refractive_index_at_589_nm_by_polarisation": {"across c": 2.15, "along c": 2.22}, "birefringence_at_long_wavelengths": 0.213, "birefringence_at_589_nm": 0.071, "abbe_number": null, "onset_of_direct_absorption_at_1_per_μm_eV": 1.38, "onset_above_band_gap_eV": 0.33, "onset_of_direct_absorption_at_10_per_μm_eV": 1.52, "direct_absorption_at_589_nm_per_μm": 3.0, "efficiency_of_an_ideal_solar_cell_0.5_μm_thick_by_direct_absorption_percent": 21.6}, "ground_state": {"method": "r²SCAN+U+rVV10", "program": "dft", "energy_above_hull_meV_per_atom": 68, "magnetic_order": "ferromagnetic", "kind_of_order_is_decided_in_this_method": false}, "notes_on_the_results": {"notes": ["Every transition is moved up by 0.05 eV, which makes the least direct gap 1.38 eV, as in HSE06. The band gap in HSE06 is 1.05 eV, and without a phonon or the flip of a spin nothing is absorbed between the two.", "The transition across r²SCAN+U+rVV10's least direct gap, at a point near k = (0.47, −0.24, 0.39), is weak: its Kane energy 2|p|²/m is 0.18 eV, as a mean over polarisations (0.27 across c and 0.01 along c). The first transition at that point whose mean Kane energy is 1 eV or more lies 1.32 eV higher.", "Some polarisation reaches 1 per μm at 1.38 eV, and at 1.52 eV all of them do, a spread of 0.14 eV. By axis, it is first reached at 1.38 eV across c and 1.52 eV along c.", "Up to 8 eV, the mean ε₂, smoothed by 0.1 eV, has 6 peaks, of which the lowest in energy and the most prominent are 2.6 at 1.5 eV, 4.1 at 2.7 eV, 5.3 at 5.7 eV and 5.2 at 6.7 eV.", "Light of 589 nm lies above the direct gap, so the index there is the real part of a complex one, which we haven't tested and which can change fast with the wavelength. The mean index rises by 0.5049 from 656 to 486 nm, for an Abbe number of 2.3, which doesn't count, since the crystal absorbs at or near those wavelengths.", "Sunlight (AM1.5G) offers 45.7 mA/cm² above the band gap of 1.05 eV, of which a film 500 nm thick on a mirror, with no reflection at its front, absorbs 31.4 by direct transitions. With only the radiative loss of a perfect absorber with that gap, a film's efficiency would be 21.6%.", "The remaining notes are on the crystal's structure and ground state.", "The magnetic order is undecided, since the lowest states are too close to rank with confidence.", "The gap depends on the order: in r²SCAN+U+rVV10 and on the same k-points, another state, with opposed spins and no net moment, has a gap that is 0.10 eV wider.", "The gap in r²SCAN+U+rVV10 may be too narrow, but a U on Mo or W can also open a gap in a crystal that is really a metal."]}, "run_times": {"this_property": ["HSE06 single point with band energies (18 atoms, 12 k-points, bands at 6 k-points, spin-polarised): 1.8 min on 16 vCPUs (Intel Xeon).", "r²SCAN+U+rVV10 single point with independent-particle optics (18 atoms, 75 k-points, 201 bands, k·p interpolation between the k-points, spin-polarised): 72 s on 16 vCPUs (Intel Xeon).", "r²SCAN+U+rVV10 single point with independent-particle optics (18 atoms, 75 k-points, 1 k-point for the optics, 41 empty bands, spin-polarised): 60 s on 16 vCPUs (Intel Xeon).", "Together these used 63 vCPU-minutes."]}}